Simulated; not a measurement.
{"formula": "AgPt2Se3", "space_group": "P-3m1", "property": "Seebeck coefficient against doping and temperature", "of": {"carriers": "electrons"}, "method": {"name": "Boltzmann equation at a constant relaxation time, on HSE06's bands with spin–orbit coupling, as our own script fitted them to its levels and r²SCAN's", "program": "The DFT code and BoltzTraP2 26.3.1", "known_error": "In our tests on 16 doped crystals with gaps under 1 eV in r²SCAN, it missed 66 measured coefficients by 20 μV/K in the median, and nine in ten by under 70."}, "notes": ["BoltzTraP2 interpolated the bands from 419 k-points that symmetry leaves distinct, and misses further points near the edges by about 2 meV.", "The undoped values hang on the gap, and the coefficient above all on the assumption that electrons and holes have the same relaxation time. At 300 K they hold only for a perfect crystal, since a real one's defects can outnumber so few carriers. At 300 K the coefficient can be tens of μV/K off, since the sums count no state over 18 kT from the Fermi level.", "Each mass is that of one parabolic band with as many electrons and the same conductivity or Seebeck coefficient. Those are of the electrons alone, and count the undoped crystal's own among them.", "The values without an axis are for grains of all orientations side by side.", "While one sign of carrier conducts, the coefficient depends on how the relaxation time changes with energy, and not on its length. The second set of values has scattering in proportion to the density of states, which in doped crystals missed measurements by more, nearly always falling short, and sometimes had the wrong sign.", "Doping only moves the Fermi level in the static crystal's bands, which is crude at 10²¹ per cm³. Phonon drag and polarons are left out, and whether the crystal can be so doped or so heated isn't calculated.", "The remaining notes are on the crystal's structure and ground state.", "r²SCAN puts Cu's and Ag's filled d levels too high, so such a compound's gap is typically 0.6 to 1.1 eV too narrow, and can close."], "structure": {"cell": {"a": 7.42, "c": 5.248}, "sites": [["Ag", "2d", "1/3", "2/3", 0.3497], ["Pt", "1a", 0, 0, 0], ["Pt", "3e", 0.5, 0, 0], ["Se", "6i", 0.1729, 0.8271, 0.7605]], "relaxed_in": "r²SCAN", "starting_structure": "a calculated one, made by putting other elements into a structure from the Materials Project or the Crystallography Open Database and relaxing it with the learned potential PET-OMat"}, "values": {"net_doping_per_cm3": [1e+18, 1e+19, 1e+20, 1e+21], "seebeck_coefficient_microvolt_per_K": {"300 K": [-471, -282, -130, -38], "600 K": [-498, -394, -212, -70], "900 K": [-315, -360, -260, -94]}, "seebeck_coefficient_with_scattering_by_density_of_states_microvolt_per_K": {"300 K": [-363, -184, -65, -21], "600 K": [-460, -300, -136, -40], "900 K": [-352, -328, -189, -58]}, "seebeck_coefficient_by_axis_microvolt_per_K": {"a": {"300 K": [-474, -284, -132, -39], "600 K": [-513, -397, -215, -71], "900 K": [-343, -374, -264, -96]}, "c": {"300 K": [-458, -268, -115, -24], "600 K": [-406, -369, -190, -52], "900 K": [-154, -266, -234, -79]}}, "conductivity_over_relaxation_time_1e18_per_ohm_m_s": {"300 K": [0.13, 1.3, 12, 97], "600 K": [0.17, 1.2, 11, 94], "900 K": [1.1, 1.7, 11, 88]}, "conductivity_over_relaxation_time_by_axis_1e18_per_ohm_m_s": {"a": {"300 K": [0.16, 1.6, 15, 130], "600 K": [0.21, 1.5, 15, 130], "900 K": [1.5, 2.2, 14, 120]}, "c": {"300 K": [0.061, 0.6, 5.1, 28], "600 K": [0.073, 0.48, 4.4, 27], "900 K": [0.5, 0.68, 3.8, 25]}}, "undoped_seebeck_coefficient_microvolt_per_K": {"300 K": -681, "600 K": -394, "900 K": -305}, "undoped_seebeck_coefficient_with_scattering_by_density_of_states_microvolt_per_K": {"300 K": -922, "600 K": -492, "900 K": -354}, "undoped_seebeck_coefficient_by_axis_microvolt_per_K": {"a": {"300 K": -749, "600 K": -435, "900 K": -335}, "c": {"300 K": -391, "600 K": -192, "900 K": -135}}, "undoped_conductivity_over_relaxation_time_1e18_per_ohm_m_s": {"300 K": 0.00013, "600 K": 0.096, "900 K": 1.1}, "undoped_conductivity_over_relaxation_time_by_axis_1e18_per_ohm_m_s": {"a": {"300 K": 0.00016, "600 K": 0.12, "900 K": 1.4}, "c": {"300 K": 7.4e-05, "600 K": 0.048, "900 K": 0.49}}, "undoped_carriers_of_each_sign_per_cm3": {"300 K": 860000000000000.0, "600 K": 6.9e+17, "900 K": 8.7e+18}, "fermi_level_above_the_conduction_band_bottom_eV": {"300 K": [-0.06, 0.0, 0.09, 0.31], "600 K": [-0.19, -0.08, 0.06, 0.3], "900 K": [-0.19, -0.16, 0.0, 0.29]}, "conductivity_mass_in_electron_masses": {"300 K": [0.22, 0.22, 0.24, 0.29], "600 K": [0.24, 0.24, 0.25, 0.3], "900 K": [0.26, 0.26, 0.27, 0.32]}, "seebeck_mass_in_electron_masses": {"300 K": [0.84, 0.88, 1.1, 1.3], "600 K": [1.1, 1.1, 1.1, 1.2], "900 K": [1.1, 1.1, 1.2, 1.1]}, "highest_power_factor_over_relaxation_time_1e10_W_per_m_K2_s": {"300 K": 21, "600 K": 61, "900 K": 97}, "doping_at_that_power_factor_per_cm3": {"300 K": 2e+20, "600 K": 3e+20, "900 K": 4e+20}, "seebeck_coefficient_at_that_power_factor_microvolt_per_K": {"300 K": -99, "600 K": -132, "900 K": -154}, "with_a_coefficient_of_at_least_100_microvolt_per_K": {"highest_power_factor_over_relaxation_time_1e10_W_per_m_K2_s": {"300 K": 21}, "doping_at_that_power_factor_per_cm3": {"300 K": 2e+20}, "seebeck_coefficient_at_that_power_factor_microvolt_per_K": {"300 K": -101}}, "gap_of_these_bands_eV": 0.55}, "ground_state": {"method": "r²SCAN", "program": "dft", "energy_above_hull_meV_per_atom": 0, "magnetic_order": "none"}, "notes_on_the_results": {"notes": ["The bands are r²SCAN's, corrected by a fit to HSE06's own levels at 48 k-points. Near the edges the fit misses a point that is left out of it by about 14 meV, on average.", "The bands have a gap of 0.55 eV, against a gap of 0.24 eV in r²SCAN with spin–orbit coupling. HSE06 was made self-consistent on a thin k-mesh, which can widen a narrow gap by about 0.05 eV.", "Within 0.3 eV of their bottom, the conduction bands have minima at a point near k = (0, 0, 0.15) (2 valleys), at M (3 valleys, 0.03 eV higher) and at L (3 valleys, 0.09 eV higher). Here k is in the reciprocal axes of the conventional cell. Near the valence band's top the fit misses one of HSE06's own levels by 42 meV. Valleys with a barrier of under 15 meV between them count as one.", "The undoped crystal's own electrons and holes change the coefficient by 10 μV/K or more up to 10¹⁸ per cm³ at 600 K and up to 10¹⁹ at 900 K, and the second set's often at heavier doping and lower temperature too. Those values hang on the gap, and on giving electrons and holes the same relaxation time.", "The highest power factor is sought among the dopings of 10¹⁷ to 10²¹ per cm³ that give the coefficient the carriers' own sign, and leave the Fermi level within 0.5 eV of the gap. At 300 K its coefficient is under 100 μV/K in size, so the carriers' own conduction of heat would leave a poor thermoelectric."]}, "run_times": {"this_property": ["r²SCAN+SOC single point with band energies, 10 runs (12 atoms, 96 k-points): from 13 s (bands at 26 k-points) to 66 s (bands at 68 k-points) on 16 vCPUs, summing to 6.9 min.", "Gaussian-process model of a hybrid's correction to the bands, 4 runs: 2 to 3 s each on 4 vCPUs (Intel Xeon), summing to 9 s.", "HSE06+SOC single point with band energies, 6 runs (12 atoms, 18 k-points, light settings): from 78 s (bands at 6 k-points) to 3.6 min (bands at 9 k-points) on 32 vCPUs, summing to 14 min.", "BoltzTraP2, band interpolation and Boltzmann transport (12 atoms, 8 bands, 419 irreducible k-points): 15 s on 4 vCPUs (Intel Xeon).", "BoltzTraP2, band interpolation and search for valleys (12 atoms, 8 bands, 419 irreducible k-points): 11 s on 4 vCPUs (Intel Xeon).", "Together these used 9.5 vCPU-hours."]}}